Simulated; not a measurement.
{"formula": "V3Ir", "space_group": "Pm-3n", "property": "relaxed structure and ground state", "method": {"name": "PBEsol", "program": "dft", "in_general": "The crystal is relaxed with density functional theory in a plane-wave PAW code, using PBEsol, a GGA functional, with spin. DFT starts from a learned potential's guess (PET-MAD or PET-OMat) where that lies near the starting structure, and from the starting structure too where the guess goes far. A few collinear magnetic orders are tried wherever a moment survives, and the relaxation keeps the starting symmetry unless such an order lowers it. All this is at 0 K, for perfectly ordered crystals, without zero-point energy, spin–orbit coupling, a Hubbard U or long-range dispersion forces."}, "structure": {"cell": {"a": 4.729}, "sites": [["V", "6c", 0.25, 0, 0.5], ["Ir", "2a", 0, 0, 0]], "relaxed_in": "PBEsol", "starting_structure": "a measured one from the Crystallography Open Database", "before_relaxation": {"space_group": "Pm-3n", "cell": {"a": 4.786}, "sites": [["V", "6c", 0.25, 0, 0.5], ["Ir", "2a", 0, 0, 0]]}}, "values": {"volume_Å3_per_atom": 13.22, "density_g_per_cm3": 10.84, "formation_energy_eV_per_atom": -0.504, "band_gap_eV": 0.0, "magnetic_order": "none"}, "measured": ["Measured at an unlisted temperature: a = 4.786 Å (Giessen et al., Journal of the Less-Common Metals 13, 62, 1967; COD 1523683). The relaxed volume is 3.5% smaller."], "notes_on_the_results": {"notes": ["Relaxed V₃Ir: space group Pm-3n, 8 atoms in the primitive cell, 13.22 Å³ per atom, 10.84 g/cm³", "Neighbours: V has 10 V (2 at 2.36 and 8 at 2.90 Å) and 4 Ir at 2.64 Å. Ir has 12 V at 2.64 Å [icosahedron].", "Formation energy: −0.504 eV per atom, from bcc V (space group Im-3m) and fcc Ir (space group Fm-3m).", "Magnetism: no moments. No lower state came from starting with parallel or opposed spins.", "Band gap (PBEsol): none, so it is a metal. The density of states at the Fermi level, averaged over about 0.1 eV, is 0.61 per eV per atom."]}, "run_times": {"this_calculation": ["PBEsol single point, 10 runs: from 3 s (8 atoms, 500 k-points, spin-polarised, light settings) to 3.2 min (16 atoms, 250 k-points, spin-polarised, light settings) on 4 vCPUs, summing to 6.3 min.", "PBEsol single point (16 atoms, 6×6×6 k-mesh, spin-polarised, light settings): 12 s on 16 vCPUs (AMD EPYC).", "PBEsol relaxation (8 atoms, 500 k-points, 5 steps): 20 s on 4 vCPUs (Intel Xeon).", "PBEsol single point with band energies, 2 runs (8 atoms, 500 k-points, bands at 85 k-points): 6 s each on 4 vCPUs (AMD EPYC).", "Together these used 31 vCPU-minutes."]}}